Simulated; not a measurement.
{"material": "amorphous Sc₀.₉Lu₀.₁O₁.₅ on monolayer WS₂", "family": "amorphous insulators on monolayer channels", "design": {"channel": "WS2", "host": "Sc", "guest": "Lu", "share": 0.1, "nitrogen": 0}, "what": "one cell of amorphous Sc₀.₉Lu₀.₁O₁.₅", "formula": "Lu4Sc38O63", "method": "Quenched from the melt with the learned potential PET-MAD, which also gave the vibrations, and relaxed with its cell in r²SCAN (our DFT code). The gap with vibrations is from one snapshot, so its difference from the gap at rest is noisy. A gap is at Γ. It passes over one filled level for every 20 anions, and up to as many empty ones that are spread over fewer than ten atoms. Our DFT code is version 0.2.0, and VASP is version 6.6.1, in our patched build r10. PET-MAD gives forces in two ways, as the gradient of its energy and by a quicker direct prediction, which needn't agree with it. This cell was quenched with the gradient, and the glasses in the method's own check against measurements with the direct forces. The optical permittivity is from r²SCAN in VASP.", "check_against_measurements": {"summary": "This method failed its check, against 20 barriers for holes by photoemission on MoS₂ and WS₂ of one or more layers. A change of insulator was 1.31 eV off (root mean square), where 0.5 was allowed and predicting no change gives 1.28. The values were 1.0 eV off, and the worst, one each of TiO₂ and ZnO, 2.5 eV. Three changes of channel on silica were 0.95 eV off, against 0.57. Six conduction edges by internal photoemission were from 0.4 eV too low to 1.4 eV too high. These figures are from before hydrogen was tethered to the anions in the melt. The channel's gap, which the barrier for electrons subtracts, is unchecked, as are the density, the permittivity and the bonds.", "properties": {}}, "caveats": ["By our own rule, a cell is partly crystallised if its cations' strongest Bragg peak is over half a perfect crystal's. Glassy ones have 0.15 to 0.4 of it, and some lie between.", "The hybrid's gaps of these glasses can miss those of real films by about 2 eV either way. Silica's is 9.9 eV against a measured 8.9 (Afanas'ev and Stesmans, 2000)."], "quench_ps": 14.1, "partly_crystallised": false, "density_g_cm3": 4.234, "optical_permittivity_zz": 4.072, "gap_ev": {"r2scan": 4.272, "hse06": 5.484, "dielectric_dependent_pbe0": 6.194, "dielectric_dependent_pbe0_with_vibrations": 5.754}, "cations": {"Lu": {"anions_around": 6.0, "median_bond_angstrom": 2.209}, "Sc": {"anions_around": 5.737, "median_bond_angstrom": 2.103}}, "largest_force_left_ev_angstrom": 0.026, "structure_from_learned_potential": {"lattice_angstrom": [[11.031, 0.0, 0.0], [0.0, 11.031, 0.0], [0.0, 0.0, 11.031]], "sites_fractional": [["O", 0.0967, 0.1746, 0.6246], ["Sc", 0.2981, 0.2525, 0.1657], ["Sc", 0.2001, 0.1963, 0.4634], ["Sc", 0.0857, 0.7711, 0.9965], ["Sc", 0.3822, 0.8334, 0.1601], ["O", 0.9397, 0.0881, 0.873], ["O", 0.559, 0.3122, 0.504], ["Sc", 0.7854, 0.3315, 0.0647], ["O", 0.3375, 0.6564, 0.1561], ["O", 0.7816, 0.8775, 0.401], ["Sc", 0.8669, 0.5624, 0.5533], ["O", 0.1337, 0.3492, 0.1749], ["O", 0.8964, 0.487, 0.0804], ["Sc", 0.906, 0.8786, 0.5427], ["O", 0.0762, 0.6403, 0.1953], ["O", 0.0212, 0.8336, 0.3872], ["O", 0.7655, 0.969, 0.1871], ["O", 0.8257, 0.3523, 0.253], ["O", 0.0128, 0.5779, 0.433], ["Sc", 0.1997, 0.2842, 0.7445], ["O", 0.2228, 0.7512, 0.5136], ["O", 0.5346, 0.9398, 0.2607], ["Sc", 0.778, 0.0506, 0.7658], ["O", 0.7657, 0.8787, 0.6755], ["O", 0.5269, 0.4587, 0.3269], ["O", 0.7592, 0.5346, 0.4053], ["O", 0.042, 0.8426, 0.8316], ["Sc", 0.9812, 0.2392, 0.275], ["O", 0.31, 0.0439, 0.4876], ["O", 0.829, 0.3967, 0.8902], ["O", 0.8453, 0.1644, 0.3998], ["Sc", 0.5902, 0.8315, 0.91], ["Sc", 0.2097, 0.5175, 0.1332], ["Sc", 0.4943, 0.5568, 0.166], ["O", 0.7588, 0.2137, 0.6653], ["O", 0.1838, 0.1302, 0.07], ["O", 0.4716, 0.9382, 0.0011], ["O", 0.5851, 0.0545, 0.4952], ["Sc", 0.3978, 0.4059, 0.4563], ["O", 0.1401, 0.5391, 0.6877], ["Sc", 0.6516, 0.8032, 0.2398], ["Sc", 0.3158, 0.0464, 0.9669], ["O", 0.5932, 0.0445, 0.7434], ["O", 0.2462, 0.8526, 0.2885], ["O", 0.7103, 0.5454, 0.6464], ["O", 0.2512, 0.5201, 0.3945], ["Sc", 0.1167, 0.7334, 0.6784], ["Lu", 0.3867, 0.7301, 0.6025], ["O", 0.0784, 0.3442, 0.8687], ["Sc", 0.0625, 0.0254, 0.7403], ["Sc", 0.5781, 0.2022, 0.6464], ["Sc", 0.9854, 0.4944, 0.9243], ["O", 0.0014, 0.9113, 0.1071], ["O", 0.9237, 0.6718, 0.9436], ["Sc", 0.6634, 0.3412, 0.3545], ["Sc", 0.5713, 0.598, 0.752], ["O", 0.4599, 0.5561, 0.5806], ["Sc", 0.0562, 0.1999, 0.9666], ["O", 0.931, 0.1923, 0.0998], ["O", 0.5985, 0.7323, 0.0737], ["Sc", 0.1629, 0.6798, 0.3503], ["Sc", 0.8438, 0.0365, 0.0357], ["O", 0.1557, 0.5829, 0.9656], ["O", 0.5214, 0.7848, 0.7431], ["O", 0.4562, 0.5612, 0.8837], ["Sc", 0.8543, 0.7755, 0.81], ["Sc", 0.9075, 0.8473, 0.2514], ["O", 0.2657, 0.3366, 0.5713], ["O", 0.9143, 0.4005, 0.6155], ["Lu", 0.4815, 0.3697, 0.9358], ["O", 0.0881, 0.9072, 0.6071], ["O", 0.3528, 0.0618, 0.1987], ["Sc", 0.1256, 0.4597, 0.5198], ["Sc", 0.7135, 0.0486, 0.359], ["Sc", 0.2763, 0.5532, 0.8285], ["Lu", 0.9083, 0.5383, 0.2665], ["Sc", 0.9248, 0.2186, 0.5587], ["Sc", 0.7594, 0.3844, 0.7305], ["O", 0.761, 0.916, 0.9133], ["O", 0.0509, 0.3097, 0.4291], ["O", 0.3702, 0.4183, 0.1099], ["Sc", 0.4414, 0.0837, 0.3642], ["Sc", 0.7521, 0.616, 0.0303], ["O", 0.7072, 0.1648, 0.0133], ["O", 0.4239, 0.193, 0.0132], ["Sc", 0.593, 0.6048, 0.4502], ["O", 0.7008, 0.676, 0.8631], ["O", 0.3417, 0.2529, 0.3502], ["O", 0.201, 0.114, 0.8346], ["O", 0.324, 0.373, 0.8279], ["Lu", 0.5575, 0.0831, 0.1076], ["O", 0.5409, 0.6808, 0.2948], ["O", 0.5836, 0.3461, 0.7708], ["O", 0.6003, 0.1817, 0.2762], ["O", 0.238, 0.8836, 0.041], ["Sc", 0.6023, 0.9079, 0.6126], ["O", 0.6382, 0.4621, 0.0678], ["O", 0.5479, 0.7754, 0.5061], ["Sc", 0.1626, 0.9884, 0.1846], ["Sc", 0.1784, 0.9236, 0.4501], ["O", 0.8122, 0.6997, 0.1985], ["O", 0.9065, 0.0433, 0.6302], ["O", 0.9281, 0.7147, 0.6427], ["O", 0.2754, 0.7236, 0.762], ["O", 0.1049, 0.0846, 0.3337]]}, "structure_after_r2scan": {"lattice_angstrom": [[11.129, -0.062, -0.065], [-0.062, 10.882, -0.154], [-0.065, -0.154, 11.067]], "sites_fractional": [["O", 0.0924, 0.1763, 0.6232], ["Sc", 0.3104, 0.2527, 0.1558], ["Sc", 0.1944, 0.1979, 0.4591], ["Sc", 0.085, 0.774, 0.9922], ["Sc", 0.3812, 0.8424, 0.1672], ["O", 0.944, 0.0942, 0.8847], ["O", 0.5525, 0.3083, 0.4995], ["Sc", 0.7878, 0.3263, 0.066], ["O", 0.3495, 0.6602, 0.1594], ["O", 0.7807, 0.8746, 0.3996], ["Sc", 0.8658, 0.5645, 0.5454], ["O", 0.1545, 0.3473, 0.1269], ["O", 0.9212, 0.4621, 0.0803], ["Sc", 0.9011, 0.8821, 0.5474], ["O", 0.0845, 0.6289, 0.1965], ["O", 0.0173, 0.8271, 0.3922], ["O", 0.7711, 0.9712, 0.1886], ["O", 0.8166, 0.3455, 0.2532], ["O", 0.0123, 0.5739, 0.4308], ["Sc", 0.2012, 0.2765, 0.7458], ["O", 0.2187, 0.7563, 0.5179], ["O", 0.5426, 0.9392, 0.2587], ["Sc", 0.7751, 0.0573, 0.7791], ["O", 0.7613, 0.8801, 0.6768], ["O", 0.5215, 0.4634, 0.3322], ["O", 0.7586, 0.5348, 0.3984], ["O", 0.0374, 0.8465, 0.8325], ["Sc", 0.9522, 0.2174, 0.2953], ["O", 0.3051, 0.0506, 0.4824], ["O", 0.8142, 0.4317, 0.8931], ["O", 0.8334, 0.1578, 0.4151], ["Sc", 0.588, 0.815, 0.9122], ["Sc", 0.2209, 0.5246, 0.1223], ["Sc", 0.5047, 0.5602, 0.1669], ["O", 0.7575, 0.2218, 0.6751], ["O", 0.1922, 0.1216, 0.0612], ["O", 0.4746, 0.9288, 0.0047], ["O", 0.58, 0.0552, 0.4991], ["Sc", 0.3932, 0.4084, 0.4568], ["O", 0.1394, 0.5471, 0.6883], ["Sc", 0.6617, 0.8, 0.2257], ["Sc", 0.3187, 0.0355, 0.959], ["O", 0.5919, 0.0546, 0.746], ["O", 0.2395, 0.8526, 0.2902], ["O", 0.7061, 0.551, 0.6314], ["O", 0.2494, 0.5208, 0.4026], ["Sc", 0.1147, 0.7413, 0.6794], ["Lu", 0.3829, 0.7294, 0.605], ["O", 0.0693, 0.3374, 0.859], ["Sc", 0.0602, 0.0304, 0.751], ["Sc", 0.5804, 0.2058, 0.6434], ["Sc", 0.9908, 0.4937, 0.9194], ["O", 0.003, 0.9077, 0.109], ["O", 0.9235, 0.6696, 0.9421], ["Sc", 0.6559, 0.3453, 0.3528], ["Sc", 0.5653, 0.5811, 0.7453], ["O", 0.4571, 0.5547, 0.5828], ["Sc", 0.0663, 0.2282, 0.0004], ["O", 0.9344, 0.1872, 0.1136], ["O", 0.6082, 0.7149, 0.0687], ["Sc", 0.159, 0.6776, 0.3544], ["Sc", 0.857, 0.0287, 0.0361], ["O", 0.1583, 0.5899, 0.9614], ["O", 0.5207, 0.782, 0.7437], ["O", 0.4555, 0.5683, 0.8851], ["Sc", 0.8494, 0.7733, 0.8079], ["Sc", 0.9094, 0.8482, 0.2551], ["O", 0.2625, 0.3371, 0.5719], ["O", 0.9135, 0.4074, 0.619], ["Lu", 0.4795, 0.3726, 0.9348], ["O", 0.0809, 0.9138, 0.6091], ["O", 0.3531, 0.0536, 0.2006], ["Sc", 0.1236, 0.4602, 0.5233], ["Sc", 0.7003, 0.0394, 0.3614], ["Sc", 0.2769, 0.5621, 0.8261], ["Lu", 0.9105, 0.5343, 0.2614], ["Sc", 0.9212, 0.2197, 0.5718], ["Sc", 0.7602, 0.3989, 0.7288], ["O", 0.7585, 0.9112, 0.9142], ["O", 0.0434, 0.3083, 0.4264], ["O", 0.3841, 0.4206, 0.1086], ["Sc", 0.4382, 0.0901, 0.3642], ["Sc", 0.7571, 0.6002, 0.0148], ["O", 0.7163, 0.1589, 0.0054], ["O", 0.4301, 0.1883, 0.0118], ["Sc", 0.5956, 0.6095, 0.4535], ["O", 0.7009, 0.6672, 0.8544], ["O", 0.334, 0.2555, 0.3445], ["O", 0.221, 0.1045, 0.8201], ["O", 0.3186, 0.3775, 0.8346], ["Lu", 0.5668, 0.0809, 0.1022], ["O", 0.5605, 0.6823, 0.2958], ["O", 0.5817, 0.3701, 0.7648], ["O", 0.5957, 0.1813, 0.2744], ["O", 0.2385, 0.8793, 0.0413], ["Sc", 0.5972, 0.909, 0.6206], ["O", 0.6443, 0.4531, 0.0718], ["O", 0.5356, 0.7798, 0.507], ["Sc", 0.1639, 0.9891, 0.1836], ["Sc", 0.172, 0.9253, 0.4531], ["O", 0.8219, 0.6952, 0.191], ["O", 0.9014, 0.0479, 0.645], ["O", 0.9256, 0.7172, 0.6412], ["O", 0.273, 0.7358, 0.7654], ["O", 0.0926, 0.0779, 0.3342]]}, "run_times": ["r²SCAN and HSE06 on the channel in our DFT code, 2 runs (3 to 12 atoms): 22 to 28 s each on 16 vCPUs (AMD EPYC, Intel Xeon).", "melt and quench of the film with PET-MAD, 16 runs (132 atoms): 1,989 to 4,510 s each on 4 vCPUs (AMD EPYC).", "relaxation of the sheet on the film with PET-MAD and D3, 16 runs (168 atoms): 335 to 875 s each on 4 vCPUs (AMD EPYC, Intel Xeon).", "r²SCAN+rVV10 relaxation of the stack in our DFT code, 16 runs (168 atoms): 76 to 1,269 s each on 16 vCPUs (AMD EPYC, Intel Xeon).", "melt, quench and vibrations of the glass with PET-MAD, on its energy's gradient, 6 runs (105 atoms): 2,833 to 3,141 s each on 4 vCPUs (AMD EPYC).", "r²SCAN relaxation of the glass in our DFT code, 6 runs (105 atoms): 116 to 1,113 s each on 16 vCPUs (AMD EPYC, Intel Xeon).", "levels of the glass in our DFT code, once with HSE06 and twice with dielectric-dependent PBE0, 6 runs (105 atoms): 228 to 482 s each on 16 vCPUs (AMD EPYC, Intel Xeon)."]}